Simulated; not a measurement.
{"formula": "Cr2MnRu", "space_group": "Pmmm", "property": "magnetic ground state among collinear orders", "method": {"name": "r²SCAN", "program": "dft", "known_error": "On metals of V to Ni other than oxides and halides in our tests, it told rightly whether a magnet has a net moment or is an antiferromagnet in 82 of 96, made strong magnets' net moments 14% too large on average, and gave moments to 13 of 22 that have no magnetic order. Its competing phases and elements may have used any of our builds. Put on one zero, their energies agreed within 0.13 meV per atom in nine of ten, but about one magnetic run in fifty ended in another state."}, "notes": ["The moments are spins alone, and a site's is that within a sphere whose radius is about 0.4 of its atom's shortest bond.", "A label such as Cr1 counts that element's sites, in the structure's order.", "The polarisation is averaged over about 0.1 eV.", "Moments that are too large can reverse the polarisation's sign, as they do in iron.", "r²SCAN puts the magnetic metals Cr, Fe and Co too low in energy beside many of their compounds, so one that has been made can seem unstable, most of all where that element is among its competing phases.", "In our tests r²SCAN made most magnetic metals' net moments too large, a few by over half. A weak moment can be several times too large, and even a large one may not be real.", "r²SCAN's large moments on Cr made several metals' volumes over 5% too large in our tests."], "caution": "Some of these results are doubtful; see the notes after them.", "values": {"magnetic_order": "ferrimagnetic", "kind_of_order_is_decided_in_this_method": true, "net_moment_μB_per_formula_unit": 3.11, "magnetisation_T": 0.67, "site_moments_μB": {"Cr1": -2.83, "Cr2": 2.56, "Mn": 3.49}, "spin_polarisation_at_fermi_level_percent": 86, "list_of_orders": [{"order": "the ground state's order (spins opposed in all of the Cr1–Cr2 pairs at 2.59 Å, all of the Cr1–Mn pairs at 2.60 Å and none of the Cr1–Cr1 pairs at 4.25 Å)", "energy_meV_per_magnetic_atom": 0}, {"order": "spins opposed in all of the Cr1–Cr2 pairs at 2.59 Å, half of the Cr1–Mn pairs at 2.60 Å and all of the Cr1–Cr1 pairs at 4.25 Å", "energy_meV_per_magnetic_atom": 180}, {"order": "spins opposed in all of the Cr1–Cr2 pairs at 2.59 Å, none of the Cr1–Mn pairs at 2.60 Å and none of the Cr1–Cr1 pairs at 4.25 Å", "energy_meV_per_magnetic_atom": 294}]}, "structure": {"cell": {"a": 2.991, "b": 4.224, "c": 4.257}, "sites": [["Cr", "1a", 0, 0, 0], ["Cr", "1f", 0.5, 0.5, 0], ["Mn", "1d", 0.5, 0, 0.5], ["Ru", "1g", 0, 0.5, 0.5]], "relaxed_in": "r²SCAN", "starting_structure": "a calculated one from the Alexandria database"}, "ground_state": {"method": "r²SCAN", "program": "dft", "energy_above_hull_meV_per_atom": 56}, "notes_on_the_results": {"notes": ["By their coarse meshes of k-points, the list's energies can be several meV off.", "Spins are opposed in all of the Cr1–Cr2 pairs at 2.59 Å and in all of the Cr1–Mn pairs at 2.60 Å.", "This is the lowest state found from 14 collinear starts. The list's distances and energies, per Cr or Mn atom, are from rougher runs with fewer k-points, on the structure relaxed from parallel spins. Some spins of a parallel start turned over by themselves, so there is no relaxed parallel state to compare with. The list leaves out further states, from +301 up."]}}